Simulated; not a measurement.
{"material": "Ni₂Ga₃ on AlN(10-10)", "family": "contacts to nitride semiconductors", "design": {"semiconductor": "AlN", "face": "(10-10)", "contact": "Ni2Ga3"}, "name": "Ni₂Ga₃ on AlN(10-10)", "semiconductor": "AlN", "semiconductor_face": "(10-10)", "contact": "Ni2Ga3", "contact_structure": "relaxed from COD 7221118", "contact_space_group": "P-3m1", "spin": "none, so any magnetic order is left out", "terminating_element": null, "segregated_element": null, "method": "Periodic cells of alternating semiconductor and contact, each with two interfaces and its own orientation of the contact, which takes the strain. The learned potential PET-MAD chose each cell's endings and arrangement. Our DFT code then relaxed all but the semiconductor's middle in r²SCAN (PAW, 480 eV). A barrier joins r²SCAN's Fermi level to the bulk's HSE06 band edges through the electrostatic potential in that middle, with spin–orbit coupling in the valence edge. It and the interface energy are means of the cell's two interfaces. The interface energy is against the bulk semiconductor and the strained contact, whose strain energy is the learned potential's, at the chemical potentials given, which are in the middle of any range that is left free, and against the pure element for any added atoms. That with no reservoir has each cell at the potentials that favour it least, of those that the two crystals allow. A relaxation has settled once its forces are under 0.12 eV/Å and the next step promises under 0.03 eV, or once they are under 0.35 eV/Å and two steps have gained under 0.03 eV.", "check_against_measurements": {"summary": "This method failed its comparison with measurements on such contacts. Against published electron barriers of 13 contacts on GaN and AlN, it was 1.16 eV off (root mean square), though studies of n-type and p-type layers differ by more than that among themselves. Within one study, the difference between two contacts was 1.00 eV off, which is worse than the 0.42 eV of predicting none. AlGaN₂, BN, most compounds and interface energies are unchecked. That comparison came before the search was made to favour stoichiometric faces, and a rerun of most of its cases was still worse than predicting none. The calculated gaps of GaN and AlN are 3.15 and 5.61 eV, against a measured 3.43 (Liu et al., MRS Proceedings) and 6.02 (Physical Review B 82, 075208, 2010). So these values are this method's, and aren't known to be a real contact's.", "properties": {}}, "notes": ["with one cell, the barrier is that of the arrangement found, and another search could give a different one", "every interface is clean and at 0 K; the search lets the outer 3 to 4 Å of each crystal mix, which for a reactive metal can take up most or all of the contact, as that may be only 11 Å thick", "the search is short and can miss the lowest arrangement, and the barriers have no image lowering or band bending", "the k-mesh is shifted to leave out the zone's centre, so states at a band's very edge aren't sampled; a negative barrier means that the Fermi level lies in the band, and its size is rough", "VASP supplied the band edges' small steps from the k-mesh to the true extrema, and the spin–orbit shift", "in choosing the cells, any more or less N than a stoichiometric face has was priced at whichever end of the semiconductor's range of chemical potentials favours it least"], "electron_barrier_eV": 2.84, "hole_barrier_eV": 2.77, "hse06_band_gap_eV": 5.61, "interface_energy_J_per_m2": 2.36, "interface_energy_with_no_reservoir_J_per_m2": 2.41, "values_are": "means over the cells", "cells_without_a_result": 0, "barrier_standard_error_eV": 0.27, "barrier_standard_error_is": "from the 0.27 eV by which such a contact's cells usually scatter", "chemical_potentials_against_the_elements_eV": {"Al": -1.63, "N": -1.63, "Ni": -0.53, "Ga": -0.35}, "cells": [{"contact_face": "(10-10)", "contact_strains_percent": [3.0, 2.6], "area_angstrom2": 61.8, "formula": "Al72Ga31N72Ni20", "electron_barrier_eV": 2.84, "hole_barrier_eV": 2.77, "interface_energy_J_per_m2": 2.36, "rough_electron_barriers_at_the_semiconductors_upper_and_lower_faces_from_the_field_in_its_middle_eV": [2.91, 2.77], "k_mesh": [6, 2, 1], "largest_force_eV_per_angstrom": 0.088, "relaxation_settled": true, "thickest_mixed_layer_angstrom": 0.0, "contact_atoms": 51, "contact_atoms_over_3.6_angstrom_from_the_semiconductors": 36, "structure_from_the_learned_potential": {"lattice_angstrom": [[0.0, 4.974, 0.0], [-12.424, 0.0, 0.0], [3.616, 2.185, 36.691]], "species": ["Ni", "Ni", "Ga", "Ga", "Ni", "Ga", "Ga", "Ni", "Ni", "Ni", "Ga", "Ga", "Ga", "Ga", "Al", "Al", "N", "N", "Al", "Al", "N", "N", "N", "Al", "N", "N", "Al", "Al", "Al", "N", "Al", "N", "Al", "Al", "N", "N", "N", "Al", "N", "N", "N", "N", "Al", "Al", "Al", "Al", "Al", "N", "Al", "N", "Al", "N", "Al", "N", "Al", "N", "Al", "N", "Al", "N", "Al", "N", "Al", "N", "Al", "N", "Al", "N", "Al", "N", "Al", "N", "Al", "N", "Al", "N", "Al", "N", "Al", "N", "Al", "N", "Al", "N", "Al", "N", "Al", "N", "Al", "N", "Al", "N", "Al", "N", "Al", "N", "Al", "N", "Al", "N", "Al", "N", "Al", "N", "Al", "N", "Al", "N", "Al", "N", "Al", "N", "Al", "N", "Al", "N", "Al", "N", "Al", "N", "Al", "N", "Al", "N", "Al", "N", "Al", "Al", "Al", "Al", "N", "N", "N", "N", "N", "Al", "Al", "N", "N", "N", "Al", "Al", "Al", "Al", "N", "N", "Al", "Al", "N", "N", "N", "N", "N", "N", "Al", "Al", "Al", "Al", "Ga", "Ga", "Ga", "Ni", "Ni", "Ga", "Ga", "Ga", "Ga", "Ni", "Ni", "Ni", "Ga", "Ga", "Ga", "Ga", "Ni", "Ni", "Ni", "Ga", "Ga", "Ga", "Ni", "Ni", "Ni", "Ga", "Ga", "Ga", "Ga", "Ga", "Ga", "Ni", "Ni", "Ni", "Ga", "Ga", "Ga"], "cartesian_positions_angstrom": [[-11.961, 2.109, -15.041], [-3.591, 2.123, -15.045], [-3.786, 4.581, -14.806], [-11.757, 4.564, -14.801], [-7.771, 2.152, -14.684], [-7.774, 4.716, -14.481], [-1.564, 3.273, -14.209], [-5.565, 0.729, -13.67], [-9.983, 0.721, -13.659], [-1.559, 0.673, -13.615], [-6.029, 3.072, -13.218], [-9.508, 3.064, -13.21], [-12.087, 1.944, -12.787], [-3.453, 1.938, -12.788], [-6.169, 0.07, -11.262], [-9.366, 0.07, -11.259], [-6.19, 3.162, -11.202], [-9.343, 3.162, -11.199], [-0.052, 4.893, -11.197], [-3.055, 4.891, -11.2], [-3.128, 3.031, -11.18], [-12.405, 3.033, -11.178], [-7.767, 0.653, -10.422], [-7.766, 2.548, -10.392], [-4.624, 0.605, -10.324], [-10.91, 0.606, -10.32], [-1.555, 2.428, -10.295], [-4.69, 2.507, -10.272], [-10.843, 2.507, -10.269], [-1.554, 0.535, -10.261], [-7.766, 5.003, -8.57], [-7.765, 3.1, -8.575], [-4.657, 4.983, -8.5], [-10.875, 4.983, -8.498], [-1.554, 3.056, -8.521], [-4.662, 3.089, -8.506], [-10.87, 3.089, -8.504], [-1.554, 4.95, -8.459], [-6.224, 0.609, -7.65], [-9.308, 0.609, -7.65], [-3.111, 0.59, -7.609], [-12.422, 0.591, -7.608], [-6.229, 2.51, -7.627], [-9.302, 2.51, -7.627], [-3.11, 2.486, -7.606], [-12.422, 2.486, -7.605], [-6.215, 0.018, -5.833], [-6.215, 3.091, -5.84], [-3.108, 0.009, -5.81], [-3.105, 3.086, -5.828], [0.002, 0.009, -5.81], [-0.001, 3.087, -5.828], [-9.314, 0.018, -5.833], [-9.314, 3.091, -5.839], [-7.765, 2.501, -4.931], [-7.765, 0.602, -4.931], [-4.659, 2.501, -4.931], [-4.659, 0.602, -4.931], [-1.553, 2.501, -4.931], [-1.553, 0.602, -4.931], [-10.871, 2.501, -4.931], [-10.871, 0.602, -4.931], [-4.659, 0.014, -3.138], [-4.659, 3.089, -3.138], [-1.553, 0.014, -3.138], [-1.553, 3.089, -3.138], [-10.871, 0.014, -3.138], [-10.871, 3.089, -3.138], [-7.765, 0.014, -3.138], [-7.765, 3.089, -3.138], [-6.212, 2.501, -2.242], [-6.212, 0.602, -2.242], [-3.106, 2.501, -2.242], [-3.106, 0.602, -2.242], [0.0, 2.501, -2.242], [0.0, 0.602, -2.242], [-9.318, 2.501, -2.242], [-9.318, 0.602, -2.242], [-3.106, 0.014, -0.448], [-3.106, 3.089, -0.448], [0.0, 0.014, -0.448], [0.0, 3.089, -0.448], [-9.318, 0.014, -0.448], [-9.318, 3.089, -0.448], [-6.212, 0.014, -0.448], [-6.212, 3.089, -0.448], [-4.659, 2.501, 0.448], [-4.659, 0.602, 0.448], [-1.553, 2.501, 0.448], [-1.553, 0.602, 0.448], [-10.871, 2.501, 0.448], [-10.871, 0.602, 0.448], [-7.765, 2.501, 0.448], [-7.765, 0.602, 0.448], [-1.553, 0.014, 2.242], [-1.553, 3.089, 2.242], [-10.871, 0.014, 2.242], [-10.871, 3.089, 2.242], [-7.765, 0.014, 2.242], [-7.765, 3.089, 2.242], [-4.659, 0.014, 2.242], [-4.659, 3.089, 2.242], [-3.106, 2.501, 3.138], [-3.106, 0.602, 3.138], [0.0, 2.501, 3.138], [0.0, 0.602, 3.138], [-9.318, 2.501, 3.138], [-9.318, 0.602, 3.138], [-6.212, 2.501, 3.138], [-6.212, 0.602, 3.138], [0.0, 0.014, 4.931], [0.0, 3.089, 4.931], [-9.318, 0.014, 4.931], [-9.318, 3.089, 4.931], [-6.212, 0.014, 4.931], [-6.212, 3.089, 4.931], [-3.106, 0.014, 4.931], [-3.106, 3.089, 4.931], [-1.559, 2.501, 5.823], [-1.56, 0.603, 5.825], [-10.864, 2.501, 5.823], [-10.865, 0.603, 5.824], [-7.769, 2.502, 5.824], [-7.769, 0.602, 5.838], [-4.654, 2.502, 5.823], [-4.656, 0.602, 5.838], [-10.85, 4.987, 7.604], [-1.571, 4.987, 7.604], [-4.644, 4.988, 7.625], [-7.778, 4.988, 7.626], [-7.776, 3.09, 7.63], [-4.646, 3.09, 7.629], [-10.849, 3.089, 7.633], [-1.572, 3.088, 7.633], [0.001, 0.607, 8.44], [-12.422, 2.491, 8.465], [-6.21, 2.497, 8.473], [-6.21, 0.607, 8.5], [-9.325, 0.595, 8.571], [-3.098, 0.595, 8.57], [-3.115, 2.498, 8.552], [-9.306, 2.498, 8.552], [0.002, 4.982, 10.182], [-6.208, 4.987, 10.258], [-6.209, 3.104, 10.259], [-12.422, 3.112, 10.263], [-3.05, 4.986, 10.382], [-9.372, 4.988, 10.385], [-9.288, 3.087, 10.417], [-3.133, 3.086, 10.417], [-4.654, 0.623, 11.175], [-7.765, 0.625, 11.168], [-1.46, 0.616, 11.181], [-10.964, 0.617, 11.186], [-1.524, 2.476, 11.184], [-10.898, 2.478, 11.187], [-4.745, 2.504, 11.269], [-7.675, 2.506, 11.266], [-0.011, 0.581, 12.745], [-4.876, 4.961, 12.978], [-7.53, 4.978, 12.971], [-0.015, 3.015, 13.07], [-6.215, 3.041, 13.53], [-2.145, 3.539, 13.829], [-10.302, 3.524, 13.803], [-8.101, 1.863, 14.902], [-4.324, 1.86, 14.926], [-8.362, 4.308, 14.988], [-4.085, 4.308, 15.02], [-0.018, 4.481, 15.008], [-0.029, 1.899, 15.208], [-10.312, 0.459, 16.038], [-2.146, 0.468, 16.106], [-6.22, 0.335, 16.154], [-10.344, 2.927, 16.142], [-2.122, 2.934, 16.174], [-6.206, 2.874, 16.16], [-0.028, 3.717, 17.263], [-4.17, 3.604, 17.345], [-8.268, 3.578, 17.274], [-10.353, 4.325, 18.385], [-2.116, 4.34, 18.445], [-6.215, 4.295, 18.469], [-10.368, 1.822, 18.384], [-2.133, 1.84, 18.468], [-6.185, 1.809, 18.46], [-0.011, 0.446, 19.465], [-4.164, 0.457, 19.711], [-8.304, 0.423, 19.463], [-0.058, 2.899, 19.524], [-4.156, 2.915, 19.678], [-8.254, 2.876, 19.546], [-2.128, 3.681, 20.752], [-6.182, 3.666, 20.77], [-10.372, 3.4, 20.65]]}, "structure_relaxed_in_r2scan": {"lattice_angstrom": [[0.0, 4.974, 0.0], [-12.424, 0.0, 0.0], [3.622, 2.153, 36.637]], "species": ["Ni", "Ni", "Ga", "Ga", "Ni", "Ga", "Ga", "Ni", "Ni", "Ni", "Ga", "Ga", "Ga", "Ga", "Al", "Al", "N", "N", "Al", "Al", "N", "N", "N", "Al", "N", "N", "Al", "Al", "Al", "N", "Al", "N", "Al", "Al", "N", "N", "N", "Al", "N", "N", "N", "N", "Al", "Al", "Al", "Al", "Al", "N", "Al", "N", "Al", "N", "Al", "N", "Al", "N", "Al", "N", "Al", "N", "Al", "N", "Al", "N", "Al", "N", "Al", "N", "Al", "N", "Al", "N", "Al", "N", "Al", "N", "Al", "N", "Al", "N", "Al", "N", "Al", "N", "Al", "N", "Al", "N", "Al", "N", "Al", "N", "Al", "N", "Al", "N", "Al", "N", "Al", "N", "Al", "N", "Al", "N", "Al", "N", "Al", "N", "Al", "N", "Al", "N", "Al", "N", "Al", "N", "Al", "N", "Al", "N", "Al", "N", "Al", "N", "Al", "N", "Al", "Al", "Al", "Al", "N", "N", "N", "N", "N", "Al", "Al", "N", "N", "N", "Al", "Al", "Al", "Al", "N", "N", "Al", "Al", "N", "N", "N", "N", "N", "N", "Al", "Al", "Al", "Al", "Ga", "Ga", "Ga", "Ni", "Ni", "Ga", "Ga", "Ga", "Ga", "Ni", "Ni", "Ni", "Ga", "Ga", "Ga", "Ga", "Ni", "Ni", "Ni", "Ga", "Ga", "Ga", "Ni", "Ni", "Ni", "Ga", "Ga", "Ga", "Ga", "Ga", "Ga", "Ni", "Ni", "Ni", "Ga", "Ga", "Ga"], "cartesian_positions_angstrom": [[-12.002, 2.151, -15.041], [-3.587, 2.176, -15.028], [-3.815, 4.612, -14.78], [-11.745, 4.584, -14.78], [-7.782, 2.172, -14.659], [-7.788, 4.724, -14.516], [-1.573, 3.33, -14.204], [-5.604, 0.731, -13.656], [-9.982, 0.724, -13.636], [-1.558, 0.696, -13.605], [-6.005, 3.122, -13.23], [-9.541, 3.114, -13.216], [-12.092, 1.955, -12.781], [-3.446, 1.937, -12.777], [-6.162, 0.085, -11.276], [-9.369, 0.087, -11.272], [-6.189, 3.182, -11.194], [-9.339, 3.185, -11.186], [-0.054, 4.904, -11.193], [-3.04, 4.9, -11.195], [-3.123, 3.043, -11.168], [-12.406, 3.047, -11.166], [-7.764, 0.664, -10.417], [-7.764, 2.559, -10.404], [-4.615, 0.616, -10.318], [-10.912, 0.618, -10.308], [-1.553, 2.433, -10.3], [-4.69, 2.516, -10.283], [-10.838, 2.517, -10.279], [-1.549, 0.543, -10.237], [-7.764, 5.01, -8.588], [-7.764, 3.108, -8.568], [-4.656, 4.987, -8.515], [-10.872, 4.988, -8.51], [-1.553, 3.058, -8.509], [-4.66, 3.093, -8.501], [-10.869, 3.094, -8.497], [-1.552, 4.952, -8.462], [-6.222, 0.611, -7.649], [-9.305, 0.612, -7.647], [-3.112, 0.591, -7.604], [-12.417, 0.591, -7.602], [-6.228, 2.513, -7.635], [-9.3, 2.514, -7.635], [-3.11, 2.487, -7.611], [-12.42, 2.487, -7.609], [-6.216, 0.019, -5.841], [-6.215, 3.091, -5.837], [-3.109, 0.009, -5.815], [-3.106, 3.086, -5.824], [0.003, 0.009, -5.814], [-0.001, 3.086, -5.823], [-9.313, 0.019, -5.84], [-9.314, 3.091, -5.836], [-7.765, 2.501, -4.931], [-7.765, 0.602, -4.931], [-4.659, 2.501, -4.931], [-4.659, 0.602, -4.931], [-1.553, 2.501, -4.931], [-1.553, 0.602, -4.931], [-10.871, 2.501, -4.931], [-10.871, 0.602, -4.931], [-4.659, 0.014, -3.138], [-4.659, 3.089, -3.138], [-1.553, 0.014, -3.138], [-1.553, 3.089, -3.138], [-10.871, 0.014, -3.138], [-10.871, 3.089, -3.138], [-7.765, 0.014, -3.138], [-7.765, 3.089, -3.138], [-6.212, 2.501, -2.242], [-6.212, 0.602, -2.242], [-3.106, 2.501, -2.242], [-3.106, 0.602, -2.242], [0.0, 2.501, -2.242], [0.0, 0.602, -2.242], [-9.318, 2.501, -2.242], [-9.318, 0.602, -2.242], [-3.106, 0.014, -0.448], [-3.106, 3.089, -0.448], [0.0, 0.014, -0.448], [0.0, 3.089, -0.448], [-9.318, 0.014, -0.448], [-9.318, 3.089, -0.448], [-6.212, 0.014, -0.448], [-6.212, 3.089, -0.448], [-4.659, 2.501, 0.448], [-4.659, 0.602, 0.448], [-1.553, 2.501, 0.448], [-1.553, 0.602, 0.448], [-10.871, 2.501, 0.448], [-10.871, 0.602, 0.448], [-7.765, 2.501, 0.448], [-7.765, 0.602, 0.448], [-1.553, 0.014, 2.242], [-1.553, 3.089, 2.242], [-10.871, 0.014, 2.242], [-10.871, 3.089, 2.242], [-7.765, 0.014, 2.242], [-7.765, 3.089, 2.242], [-4.659, 0.014, 2.242], [-4.659, 3.089, 2.242], [-3.106, 2.501, 3.138], [-3.106, 0.602, 3.138], [0.0, 2.501, 3.138], [0.0, 0.602, 3.138], [-9.318, 2.501, 3.138], [-9.318, 0.602, 3.138], [-6.212, 2.501, 3.138], [-6.212, 0.602, 3.138], [0.0, 0.014, 4.931], [0.0, 3.089, 4.931], [-9.318, 0.014, 4.931], [-9.318, 3.089, 4.931], [-6.212, 0.014, 4.931], [-6.212, 3.089, 4.931], [-3.106, 0.014, 4.931], [-3.106, 3.089, 4.931], [-1.561, 2.5, 5.829], [-1.56, 0.603, 5.82], [-10.863, 2.5, 5.829], [-10.864, 0.603, 5.82], [-7.771, 2.501, 5.831], [-7.768, 0.601, 5.835], [-4.652, 2.501, 5.831], [-4.655, 0.601, 5.835], [-10.851, 4.987, 7.607], [-1.573, 4.987, 7.607], [-4.644, 4.988, 7.632], [-7.78, 4.988, 7.632], [-7.781, 3.088, 7.629], [-4.643, 3.088, 7.629], [-10.847, 3.088, 7.629], [-1.576, 3.088, 7.629], [0.0, 0.61, 8.426], [-12.424, 2.493, 8.471], [-6.212, 2.499, 8.479], [-6.211, 0.609, 8.493], [-9.325, 0.596, 8.563], [-3.099, 0.596, 8.562], [-3.112, 2.499, 8.574], [-9.312, 2.499, 8.574], [0.0, 4.983, 10.181], [-6.21, 4.994, 10.265], [-6.212, 3.111, 10.241], [-12.424, 3.117, 10.235], [-3.049, 4.993, 10.39], [-9.375, 4.994, 10.391], [-9.297, 3.092, 10.428], [-3.128, 3.092, 10.428], [-4.653, 0.635, 11.163], [-7.768, 0.636, 11.16], [-1.459, 0.624, 11.162], [-10.965, 0.624, 11.164], [-1.504, 2.486, 11.218], [-10.921, 2.485, 11.219], [-4.754, 2.511, 11.268], [-7.67, 2.512, 11.264], [-0.004, 0.611, 12.749], [-4.897, 4.982, 12.98], [-7.511, 4.987, 12.974], [-0.012, 3.016, 13.113], [-6.214, 3.033, 13.51], [-2.11, 3.592, 13.852], [-10.326, 3.56, 13.841], [-8.062, 1.854, 14.886], [-4.349, 1.869, 14.902], [-8.372, 4.3, 14.989], [-4.056, 4.323, 15.013], [-0.006, 4.512, 15.037], [-0.035, 1.904, 15.254], [-10.3, 0.479, 16.06], [-2.14, 0.49, 16.132], [-6.212, 0.342, 16.168], [-10.368, 2.948, 16.181], [-2.114, 2.954, 16.19], [-6.209, 2.903, 16.135], [-0.03, 3.748, 17.273], [-4.183, 3.61, 17.326], [-8.265, 3.582, 17.269], [-10.338, 4.326, 18.425], [-2.139, 4.341, 18.436], [-6.216, 4.292, 18.469], [-10.376, 1.826, 18.386], [-2.145, 1.846, 18.454], [-6.179, 1.817, 18.437], [-0.036, 0.47, 19.456], [-4.173, 0.451, 19.706], [-8.278, 0.44, 19.441], [-0.09, 2.924, 19.52], [-4.158, 2.912, 19.648], [-8.252, 2.884, 19.54], [-2.139, 3.686, 20.738], [-6.186, 3.647, 20.757], [-10.389, 3.336, 20.658]]}}], "run_times": ["structure search with the learned potential PET-MAD (195 atoms): 1,121 s on 16 vCPUs (AMD EPYC).", "r²SCAN relaxation in our DFT code (195 atoms): 569 s on 16 vCPUs (Intel Xeon).", "r²SCAN single point in our DFT code (195 atoms): 615 s on 16 vCPUs (AMD EPYC)."]}